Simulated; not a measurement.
{"formula": "GaAlS3", "space_group": "Cc", "property": "large polarons", "method": {"name": "r²SCAN, by Fröhlich's model and Feynman's solution of it, from the band masses, the Born charges and the vibrations at Γ", "program": "dft", "known_error": "In our tests on six simple semiconductors and halides, the electrons' coupling lay within 20% of the value that follows from measurements in five (listed by Devreese, arXiv:cond-mat/0004497) and was half of it in CuCl (whose measured phonon we took from memory), and holes, edges of d or f bands and compounds of Pb, Bi or Po weren't tested."}, "notes": ["Masses are in electron masses, at the polar phonons' energy from each band edge, and α is the Fröhlich coupling. The model leaves out short-range forces, which can trap a carrier whatever its α.", "Here k is in the reciprocal vectors of the cell that is given.", "The remaining notes are on the crystal's structure and ground state.", "The gap in r²SCAN is typically 20 to 30% too narrow, by our tests."], "caution": "The crystal's structure or ground state is in some doubt; see the notes after the results.", "structure": {"cell": {"a": 11.277, "b": 6.476, "c": 7.04, "beta": 121.31}, "sites": [["Ga", "4a", 0, 0.0996, 0], ["Al", "4a", 0.1583, 0.4325, 0.4885], ["S", "4a", 0.127, 0.09, 0.3844], ["S", "4a", 0.2933, 0.4208, 0.8701], ["S", "4a", 0.4588, 0.0887, 0.3562]], "relaxed_in": "r²SCAN", "starting_structure": "a calculated one, made by putting other elements into a structure from the Materials Project or the Crystallography Open Database and relaxing it with the learned potential PET-OMat"}, "values": {"electron_frohlich_coupling": 1.03, "electron_polaron_binding_meV": 39, "electron_polaron_mass_m_e": 0.46, "hole_frohlich_coupling": 2.22, "hole_polaron_binding_meV": 89, "hole_polaron_mass_m_e": 2.9, "mean_longitudinal_polar_phonon_meV": 38}, "ground_state": {"method": "r²SCAN", "program": "dft", "energy_above_hull_meV_per_atom": 10, "magnetic_order": "none"}, "notes_on_the_results": {"notes": ["ε∞ is 4.95 and ε₀ is 8.55, and 1/ε∞ − 1/ε₀, as a mean over directions, is 0.0835. The longitudinal polar modes that screen most lie between 13 and 65 meV. One mean stands for them only roughly.", "Electrons, at Γ: the conductivity mass is 0.38, and α uses ⟨√m⟩² = 0.39. Summed over the polar modes, α is 1.03, and with a mean phonon of 38 meV the length √(ħ/2mω) is 16.1 Å. The polaron is bound by 39.4 meV, and its mass is 0.46. Another valley at a point near k = (0.96, 0.36, −0.29), 0.13 eV further from the gap, is left out.", "Holes, at a point near k = (0, 0.22, 0): the conductivity mass is 1.4, and α uses ⟨√m⟩² = 2.0. Summed over the polar modes, α is 2.22, and with a mean phonon of 39 meV the length √(ħ/2mω) is 7.0 Å. The polaron is bound by 89.1 meV, and its mass is 2.9. With the band's anisotropy, the coupling is taken to add to the polaron's mass as α = 3.27 would in a round band. By direction and band, the masses run from about 0.63 to 7.1 or more, so one mass stands for them only roughly.", "The remaining notes are on the crystal's structure and ground state.", "The crystal lies 10 meV per atom above another structure of this formula, one built by analogy with a form of GaCrSe₃, in space group Pnma."]}, "run_times": {"this_property": ["r²SCAN DFPT Γ-point phonons, permittivity and Born charges with their ground state (10 atoms, 72 k-points, further k-points of its own for the field's response): 34 s on 16 vCPUs (AMD EPYC).", "r²SCAN single point with band energies, 2 runs (10 atoms, 48 k-points): 8 s (bands at 105 k-points) and 9 s (bands at 196 k-points) on 16 vCPUs (AMD EPYC).", "r²SCAN single point with band energies, 3 runs (10 atoms, 48 k-points): from 8 s to 13 s (both of those: bands at 15 k-points) on 4 vCPUs, summing to 34 s.", "Together these used 16 vCPU-minutes."]}}